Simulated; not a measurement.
{"formula": "HfMnIr2", "space_group": "Fm-3m", "property": "relaxed structure and formation energy", "method": {"name": "r²SCAN", "program": "dft", "known_error": "On magnetic metals in our tests, it missed measured formation enthalpies by 0.08 eV per atom and volumes by 2% on average. Its competing phases and elements may have used any of our builds. Put on one zero, their energies agreed within 0.13 meV per atom in nine of ten, but about one magnetic run in fifty ended in another state."}, "notes": ["A learned potential took the relaxation's first steps, and DFT finished it. No distortion of lower symmetry was looked for, except any that an order of spins or orbitals brings, so the crystal may be unstable against one.", "The values with spin–orbit coupling rest on a further run, with no atom moved and the spins started along c. All the others leave it out.", "The hull is built from a list of measured and predicted phases of these elements, in the same method. Most of those were relaxed by a learned potential and then loosely by DFT, which in a few left the potential's cell as it was.", "In our tests the cohesive energies of 22 transition metals missed by 0.4 eV per atom on average, and a compound carries its elements' errors in proportion.", "The states at the Fermi level are averaged over about 0.1 eV.", "The formation energy is relative to hcp Hf, antiferromagnetic δ-Mn (lower in r²SCAN than its usual form) and fcc Ir.", "The relaxed crystal is itself among the listed phases, one from the Materials Project.", "r²SCAN can give a metal moments that are too large, or that the real one lacks, and can choose the wrong order."], "caution": "Some of these results are doubtful; see the notes after them.", "structure": {"cell": {"a": 6.332}, "sites": [["Hf", "4a", 0, 0, 0], ["Mn", "4b", 0.5, 0.5, 0.5], ["Ir", "8c", 0.25, 0.25, 0.25]], "relaxed_in": "r²SCAN", "before_relaxation": {"source": "a calculated one from the Alexandria database", "space_group": "Fm-3m", "cell": {"a": 6.356}, "sites": [["Hf", "4a", 0, 0, 0], ["Mn", "4b", 0.5, 0.5, 0.5], ["Ir", "8c", 0.25, 0.25, 0.25]]}}, "values": {"formation_energy_eV_per_atom": -0.808, "energy_above_hull_meV_per_atom": 29, "cohesive_energy_eV_per_atom": 6.77, "band_gap_eV": 0.0, "states_at_fermi_level_per_eV_per_atom": 0.19, "unenhanced_sommerfeld_coefficient_mJ_per_K2_per_mol_of_atoms": 0.45, "density_g_per_cm3": 16.17, "volume_Å3_per_atom": 15.86, "magnetic_order": "ferromagnetic", "kind_of_order_is_decided_in_this_method": true, "net_moment_μB_per_formula_unit": 5.0, "formation_energy_with_spin_orbit_eV_per_atom": -0.801, "band_gap_with_spin_orbit_eV": 0.0, "states_at_fermi_level_with_spin_orbit_per_eV_per_atom": 0.18, "dimensions_of_bonding": 3, "is_polar": false, "nearest_neighbours_Å": {"Hf–Ir": 2.74, "Mn–Ir": 2.74}, "neighbours": {"Hf": "8 Ir at 2.74 Å and 6 Mn at 3.17 Å", "Mn": "8 Ir at 2.74 Å and 6 Hf at 3.17 Å", "Ir": "4 Mn at 2.74 Å, 4 Hf at 2.74 Å and 6 Ir at 3.17 Å"}, "lowest_mixture_of_other_formulas": [{"formula": "HfIr2", "space_group": "I4_1/amd", "share_of_atoms": 0.375, "formation_energy_eV_per_atom": -0.923, "structure_is_from": "OQMD"}, {"formula": "Mn2Ir", "space_group": "Cmcm", "share_of_atoms": 0.375, "formation_energy_eV_per_atom": -0.408, "structure_is_from": "Alexandria"}, {"formula": "HfIr", "space_group": "Cmcm", "share_of_atoms": 0.25, "formation_energy_eV_per_atom": -1.053, "structure_is_by_analogy": true}], "energy_above_that_mixture_meV_per_atom": -46}, "notes_on_the_results": {"notes": ["The crystal lies 29 meV per atom above another structure of this formula, one from OQMD in space group P4/mmm. That structure has a formation energy of −0.837 eV per atom and 15.6 Å³ per atom, and is listed with 4 atoms in its primitive cell. On its own mesh of k-points, that structure's gap is zero in r²SCAN.", "Its electrons could fill whole bands, but these overlap the next by at least 1.75 eV."]}, "run_times": {"relaxation_and_ground_state": ["The learned potential PET-OMat, first guess at the structure, which DFT may not use (4 atoms): 8 s on 4 vCPUs (AMD EPYC).", "r²SCAN single point, 7 runs (spin-polarised): from 6 s (4 atoms, 5×5×5 k-mesh) to 55 s (16 atoms, 128 k-points, light settings) on 4 vCPUs (Intel Xeon), summing to 2.4 min.", "r²SCAN single point (8 atoms, 864 k-points, spin-polarised): 21 s on 16 vCPUs (Intel Xeon).", "r²SCAN relaxation (4 atoms, 9×9×9 k-mesh, spin-polarised, 5 steps): 15 s on 4 vCPUs (Intel Xeon).", "r²SCAN relaxation, 2 runs (spin-polarised): 13 s (4 atoms, 15×15×15 k-mesh, 3 steps) and 32 s (8 atoms, 864 k-points, 5 steps) on 16 vCPUs (Intel Xeon).", "r²SCAN single point with band energies (4 atoms, 15×15×15 k-mesh, bands at 132 k-points, spin-polarised): 47 s on 4 vCPUs (Intel Xeon).", "r²SCAN single point with density of states (4 atoms, 13×13×13 k-mesh, spin-polarised): 25 s on 4 vCPUs (Intel Xeon).", "r²SCAN+SOC single point with density of states (4 atoms, 13×13×13 k-mesh): 24 s on 16 vCPUs (Intel Xeon).", "Together these used 40 vCPU-minutes."]}}